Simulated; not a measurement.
{"formula": "Ta2MnFe5B2", "space_group": "P4/mbm", "property": "a calculation that gave no result", "of": {"calculation": "magnetocrystalline anisotropy", "settings": {"functional": "r2SCAN", "self-consistent": false}}, "method": {"name": "magnetocrystalline anisotropy, for the crystal as relaxed in r²SCAN", "program": "dft"}, "notes": ["The remaining notes are on the crystal's structure and ground state.", "r²SCAN puts the magnetic metals Cr, Fe and Co too low in energy beside many of their compounds, so one that has been made can seem unstable, most of all where that element is among its competing phases.", "r²SCAN can give a metal moments that are too large, or that the real one lacks, and can choose the wrong order."], "structure": {"cell": {"a": 8.501, "c": 3.023}, "sites": [["Ta", "4g", 0.1765, 0.6765, 0], ["Mn", "2a", 0, 0, 0], ["Fe", "2c", 0, 0.5, 0.5], ["Fe", "8j", 0.0669, 0.2179, 0.5], ["B", "4g", 0.3793, 0.8793, 0]], "relaxed_in": "r²SCAN", "starting_structure": "a calculated one from the Alexandria database"}, "ground_state": {"method": "r²SCAN", "program": "dft", "energy_above_hull_meV_per_atom": 149, "magnetic_order": "antiferromagnetic"}, "notes_on_the_results": {"notes": ["The anisotropy is not settled, since the spins' response to spin–orbit coupling comes out unstable. An unstable response may be the method's fault, or the calculated collinear order may be no minimum."]}, "run_times": {"this_calculation": ["r²SCAN single point with force-theorem magnetic anisotropy, stopped by an error, 3 runs (20 atoms, 162 k-points, spin-polarised): 90 s to 3.8 min each on 16 vCPUs (AMD EPYC), summing to 6.9 min."]}}